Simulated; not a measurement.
{"formula": "PbSe3", "space_group": "P2_1/m", "property": "Seebeck coefficient against doping and temperature", "of": {"carriers": "holes"}, "method": {"name": "Boltzmann equation at a constant relaxation time, on HSE06's bands with spin–orbit coupling, as our own script fitted them to its levels and r²SCAN's", "program": "The DFT code and BoltzTraP2 26.3.1", "known_error": "In our tests on 16 doped crystals with gaps under 1 eV in r²SCAN, it missed 66 measured coefficients by 20 μV/K in the median, and nine in ten by under 70. Our checks add no k-points between the lines that a note describes, so a value can occasionally be off by several times what they show, above all where many bands cross near an edge, as in a supercell."}, "notes": ["Each mass is that of one parabolic band with as many holes and the same conductivity or Seebeck coefficient. Those are of the holes alone, and count the undoped crystal's own among them.", "The values without an axis are for grains of all orientations side by side. In so low a symmetry the axes are the conductivity's principal ones, which are found anew at each doping and temperature.", "While one sign of carrier conducts, the coefficient depends on how the relaxation time changes with energy, and not on its length. The second set of values has scattering in proportion to the density of states, which in doped crystals missed measurements by more, nearly always falling short, and sometimes had the wrong sign.", "The highest power factor is sought among the dopings of 10¹⁷ to 10²¹ per cm³ that give the coefficient the carriers' own sign, and leave the Fermi level within 0.5 eV of the gap.", "Doping only moves the Fermi level in the static crystal's bands, which is crude at 10²¹ per cm³. Phonon drag and polarons are left out, and whether the crystal can be so doped or so heated isn't calculated.", "The remaining notes are on the crystal's structure and ground state.", "Without spin–orbit coupling, the gap in r²SCAN+rVV10 of a compound of Pb, Bi or Po can be far wider than the real one, as it is in PbTe and Bi₂Te₃."], "caution": "Some of these results are doubtful; see the notes after them.", "values": {"net_doping_per_cm3": [1e+18, 1e+19, 1e+20, 1e+21], "seebeck_coefficient_microvolt_per_K": {"300 K": [520, 324, 149, 42], "600 K": [257, 405, 230, 75], "900 K": [119, 230, 270, 102]}, "seebeck_coefficient_with_scattering_by_density_of_states_microvolt_per_K": {"300 K": [451, 257, 89, 25], "600 K": [-54, 306, 167, 56], "900 K": [-70, 29, 204, 82]}, "seebeck_coefficient_by_axis_microvolt_per_K": {"best conducting": {"300 K": [522, 327, 152, 47], "600 K": [504, 423, 236, 81], "900 K": [389, 398, 283, 108]}, "second": {"300 K": [513, 317, 140, 27], "600 K": [-145, 362, 210, 56], "900 K": [-210, -101, 226, 85]}, "third": {"300 K": [511, 316, 141, 17], "600 K": [10, 340, 215, 38], "900 K": [-101, 18, 228, 62]}}, "conductivity_over_relaxation_time_1e18_per_ohm_m_s": {"300 K": [0.12, 1.2, 11, 70], "600 K": [0.26, 1.0, 9.3, 66], "900 K": [1.5, 1.8, 8.0, 61]}, "conductivity_over_relaxation_time_by_axis_1e18_per_ohm_m_s": {"best conducting": {"300 K": [0.27, 2.7, 25, 170], "600 K": [0.45, 2.3, 21, 160], "900 K": [2.3, 3.3, 19, 150]}, "second": {"300 K": [0.05, 0.5, 4.5, 21], "600 K": [0.19, 0.39, 3.4, 19], "900 K": [1.3, 1.1, 2.7, 17]}, "third": {"300 K": [0.047, 0.47, 4.2, 20], "600 K": [0.15, 0.38, 3.2, 18], "900 K": [0.9, 0.86, 2.7, 15]}}, "undoped_seebeck_coefficient_microvolt_per_K": {"300 K": 124, "600 K": 108, "900 K": 104}, "undoped_seebeck_coefficient_with_scattering_by_density_of_states_microvolt_per_K": {"300 K": -363, "600 K": -171, "900 K": -79}, "undoped_seebeck_coefficient_by_axis_microvolt_per_K": {"best conducting": {"300 K": 592, "600 K": 460, "900 K": 385}, "second": {"300 K": -419, "600 K": -272, "900 K": -219}, "third": {"300 K": -128, "600 K": -115, "900 K": -112}}, "undoped_conductivity_over_relaxation_time_1e18_per_ohm_m_s": {"300 K": 0.0019, "600 K": 0.24, "900 K": 1.5}, "undoped_conductivity_over_relaxation_time_by_axis_1e18_per_ohm_m_s": {"best conducting": {"300 K": 0.0027, "600 K": 0.34, "900 K": 2.3}, "second": {"300 K": 0.0017, "600 K": 0.22, "900 K": 1.4}, "third": {"300 K": 0.0013, "600 K": 0.16, "900 K": 0.92}}, "undoped_carriers_of_each_sign_per_cm3": {"300 K": 8300000000000000.0, "600 K": 1.3e+18, "900 K": 1.1e+19}, "fermi_level_below_the_valence_band_top_eV": {"300 K": [-0.09, -0.03, 0.05, 0.22], "600 K": [-0.21, -0.12, 0.01, 0.21], "900 K": [-0.24, -0.2, -0.06, 0.19]}, "conductivity_mass_in_electron_masses": {"300 K": [0.23, 0.23, 0.25, 0.4], "600 K": [0.29, 0.29, 0.3, 0.43], "900 K": [0.35, 0.35, 0.36, 0.46]}, "seebeck_mass_in_electron_masses": {"300 K": [1.2, 1.2, 1.3, 1.4], "600 K": [1.3, 1.3, 1.3, 1.3], "900 K": [1.3, 1.3, 1.3, 1.2]}, "highest_power_factor_over_relaxation_time_1e10_W_per_m_K2_s": {"300 K": 25, "600 K": 57, "900 K": 81}, "doping_at_that_power_factor_per_cm3": {"300 K": 1e+20, "600 K": 3e+20, "900 K": 4e+20}, "seebeck_coefficient_at_that_power_factor_microvolt_per_K": {"300 K": 139, "600 K": 159, "900 K": 168}, "gap_of_these_bands_eV": 0.39}, "structure": {"cell": {"a": 6.066, "b": 4.195, "c": 9.632, "beta": 105.53}, "sites": [["Pb", "2e", 0.2191, 0.25, 0.4126], ["Se", "2e", 0.6929, 0.25, 0.3772], ["Se", "2e", 0.7371, 0.25, -0.0548], ["Se", "2e", 1.0277, 0.25, 0.8506]], "relaxed_in": "r²SCAN+rVV10", "starting_structure": "a calculated one from the Alexandria database"}, "ground_state": {"method": "r²SCAN+rVV10", "program": "dft", "energy_above_hull_meV_per_atom": 93, "magnetic_order": "none"}, "notes_on_the_results": {"notes": ["The bands are r²SCAN's, corrected by a fit to HSE06's own levels at 38 k-points. Near the edges the fit misses a point that is left out of it by about 4 meV, on average.", "The bands have a gap of 0.39 eV, against a gap of 0.26 eV in r²SCAN with spin–orbit coupling. HSE06 was made self-consistent on a thin k-mesh, which can widen a narrow gap by about 0.05 eV.", "Within 0.3 eV of their top, the valence bands have maxima at a point near k = (0.43, 0.25, −0.06) (4 valleys), at a point near k = (0.4, 0, −0.5) (2 valleys, 0.01 eV lower) and at the zone-boundary point k = (0.5, 0.5, −0.5) (one valley, 0.18 eV lower). Here k is in the reciprocal axes of the conventional cell. Valleys with a barrier of under 15 meV between them count as one. Where two bands cross, the interpolation can make the crossing look like a valley.", "The sums count the calculated bands' states within 1.2 eV of the band edges, with BoltzTraP2's limit on the Fermi function's argument (fd._FD_XMAX) set to 60. For the second set, our script finds the mean squared velocity at each energy in bins of 0.005 meV, on up to eight randomly shifted k-meshes.", "BoltzTraP2 interpolated the bands from 3,897 k-points that symmetry leaves distinct, and misses further points near the edges by about 1 meV. The crystal's lattice planes lie up to 9.3 Å apart, so each k-point near a band edge was put on a line of 16 across the zone, at right angles to those planes. As a check, the sums were repeated with lines of half as many, and with a Fourier series that is smoother from one line to the next, each time with other random shifts. That changes the given tables of Seebeck coefficients and conductivities by 3% or less, with a coefficient's size taken as at least 86 μV/K and at most 500.", "The undoped crystal's own electrons and holes change the coefficient by 10 μV/K or more up to 10¹⁹ per cm³ at 600 K and up to 10¹⁹ at 900 K, and the second set's often at heavier doping and lower temperature too. Those values hang on the gap, and on giving electrons and holes the same relaxation time.", "The undoped values hang on the gap, and the coefficient above all on the assumption that electrons and holes have the same relaxation time. At 300, 600 and 900 K the two sets disagree even in its sign, so the bands alone don't settle it. At 300 K they hold only for a perfect crystal, since a real one's defects can outnumber so few carriers.", "The remaining notes are on the crystal's structure and ground state.", "The crystal's relaxation moved far from the starting structure."]}, "run_times": {"this_property": ["r²SCAN single point, 2 runs (8 atoms): 11 s (36 k-points) and 12 s (168 k-points) on 4 vCPUs.", "r²SCAN single point with band energies (8 atoms, 100 k-points, bands at 178 k-points): 11 s on 16 vCPUs (AMD EPYC).", "r²SCAN single point with band energies, 4 runs (8 atoms, 100 k-points): from 10 s (bands at 25 k-points) to 17 s (bands at 72 k-points) on 4 vCPUs (AMD EPYC), summing to 51 s.", "r²SCAN+SOC single point with band energies, 37 runs (8 atoms, 80 k-points): from 9 s (bands at 8 k-points) to 2.4 min (bands at 120 k-points) on 16 vCPUs, summing to 37 min.", "Gaussian-process model of a hybrid's correction to the bands, 3 runs: 2 s each on 4 vCPUs (AMD EPYC), summing to 6 s.", "HSE06+SOC single point with band energies (8 atoms, 18 k-points, bands at 18 k-points, light settings): 2.5 min on 16 vCPUs (AMD EPYC).", "r²SCAN+SOC single point with band energies, 2 runs (8 atoms, 80 k-points): 21 s (bands at 11 k-points) and 22 s (bands at 36 k-points) on 16 vCPUs.", "HSE06+SOC single point with band energies (8 atoms, 18 k-points, bands at 12 k-points, light settings): 59 s on 16 vCPUs (AMD EPYC).", "BoltzTraP2, band interpolation and Boltzmann transport, 3 runs (8 atoms, 4 bands): from 2.2 min to 5.0 min (both of those: 3,897 irreducible k-points) on 16 vCPUs, summing to 9.5 min.", "BoltzTraP2, band interpolation and search for valleys (8 atoms, 4 bands, 789 irreducible k-points): 31 s on 4 vCPUs (AMD EPYC).", "Together these used 14 vCPU-hours."]}}